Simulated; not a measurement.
{"formula": "Rb2MgSe2", "space_group": "Ibam", "property": "refractive index and optical absorption", "method": {"name": "r²SCAN+rVV10 by independent particles, moved to HSE06's gap, without excitons, local fields, phonons or spin–orbit coupling", "program": "dft", "known_error": "In our tests on 54 crystals with direct gaps over 1.2 eV, it missed the refractive index measured below the gap by 3% on average, while Abbe numbers were about a quarter too high, and absorption near the edge was often only half the measured."}, "notes": ["The onsets share the error of HSE06's gap. In our tests on 150 semiconductors to which it gave 1 to 4 eV, HSE06 missed the measured gap by 0.3 eV on average, and was up to about 1 eV too narrow in ionic ones.", "The remaining notes are on the crystal's structure and ground state.", "The gap in r²SCAN+rVV10 is typically 20 to 30% too narrow, by our tests."], "values": {"refractive_index_at_long_wavelengths": 1.93, "electronic_permittivity": 3.72, "refractive_index_at_589_nm": 2.0, "refractive_index_at_589_nm_by_polarisation": {"along a": 2.0, "along b": 1.99, "along c": 2.02}, "birefringence_at_long_wavelengths": 0.029, "birefringence_at_589_nm": 0.035, "abbe_number": 17, "onset_of_direct_absorption_at_1_per_μm_eV": 3.64, "onset_above_band_gap_eV": 0.4, "onset_of_direct_absorption_at_10_per_μm_eV": 4.47, "direct_absorption_at_589_nm_per_μm": 0, "efficiency_of_an_ideal_solar_cell_0.5_μm_thick_by_direct_absorption_percent": 0.7}, "structure": {"cell": {"a": 7.317, "b": 13.668, "c": 6.628}, "sites": [["Rb", "8j", 0.1586, 0.3523, 0], ["Mg", "4a", 0, 0, 0.25], ["Se", "8j", 0.1913, 0.1027, 0]], "relaxed_in": "r²SCAN+rVV10", "starting_structure": "a calculated one, made by putting other elements into a structure from the Materials Project or the Crystallography Open Database and relaxing it with the learned potential PET-OMat"}, "ground_state": {"method": "r²SCAN+rVV10", "program": "dft", "energy_above_hull_meV_per_atom": 0, "magnetic_order": "none"}, "notes_on_the_results": {"notes": ["Every transition is moved up by 0.45 eV, which makes the least direct gap 3.51 eV, as in HSE06. The band gap in HSE06 is 3.24 eV, and without phonons nothing is absorbed between the two.", "The transition across r²SCAN+rVV10's least direct gap, at Γ, is forbidden or nearly so: its Kane energy 2|p|²/m is under 0.01 eV. The first transition at that point whose mean Kane energy is 1 eV or more lies 0.12 eV higher.", "The polarisations' onsets lie close together: their spread, from where one reaches 1 per μm to where all do, is 0.05 eV.", "Up to 11 eV, the mean ε₂, smoothed by 0.1 eV, has peaks of 6.3 at 5.6 eV and 6.4 at 6.4 eV."]}, "run_times": {"this_property": ["HSE06 single point with band energies (10 atoms, 32 k-points, bands at 3 k-points): 12 s on 16 vCPUs (AMD EPYC).", "r²SCAN+rVV10 single point with independent-particle optics (10 atoms, 48 k-points, 118 bands, k·p interpolation between the k-points): 68 s on 4 vCPUs (Intel Xeon).", "r²SCAN+rVV10 single point with independent-particle optics (10 atoms, 48 k-points, 1 k-point for the optics, 24 empty bands): 40 s on 4 vCPUs (Intel Xeon).", "Together these used 10 vCPU-minutes."]}}